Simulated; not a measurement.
{"title": "The residual resistivity of Al (fcc) with Mg on sites of Al, 25.0 for each 100 of all its sites", "composition, at.%": {"Al": 75.0, "Mg": 25.0}, "the perfect crystal": "Al (fcc), Fm-3m (225)", "series": ["The residual resistivity of Al (fcc) with Mg on sites of Al", "The residual resistivity of Al (fcc) with defects, about 25 for each 100 of all the crystal's sites", "The residual resistivity of metals with Mg on sites of the host, about 25 for each 100 of all the crystal's sites"], "method": "The Kubo–Greenwood formula, summed by our own script on the levels and velocities of plane-wave PAW DFT in VASP 6.6.1, in r²SCAN, PBEsol and LDA, all on structures that PBEsol relaxed at 400 eV on 2×2×2 k-points. Each method has one self-consistent run on each cell, on 8 other inequivalent k-points, at 400 eV, with a Gaussian smearing of 0.1 eV and the PBE PAW datasets Mg and Al. The runs have no spin, and no moments were tried. A periodic cell conducts perfectly by itself, so each one's conductivity, as a mean over directions, was summed with an added scattering rate η of 0.1 to 0.5 eV (a Lorentzian's half width), and fitted to 1/(ρ + aη) + cη. The result is the cells' mean ρ, and the extrapolation is our own. The atoms are at rest, so it leaves out phonons, as well as grain boundaries, surfaces, spin–orbit coupling and localisation beyond the cell.", "structures found by": "Three supercells of different shapes each had 208 Al sites. In each, 52 random Al atoms were replaced by Mg. Each cell was shaken and relaxed on the learned potential PET-MAD, and PBEsol then relaxed its atoms and its cell. The disorder is frozen in, and wasn't annealed. We didn't calculate whether the crystal would hold so much, or would hold it in this form, so a real film may instead have other defects, clusters or a second phase.", "our tests": "We compared about 680 of our results with about 3 defects for each 100 sites, in PBEsol, with the dilute limit by another method and program, which they needn't match exactly. In hosts with ample carriers, about 530 defects with no spin gave a median of 0.99 times that limit, with four fifths between 0.78 and 1.22 times, and all between 0.3 and 2.5. Another 70 weak scatterers, whose limit is under 5 µΩ·cm, gave 0.8 to 2.3 times, and 34 that were run with spin 0.2 to 1.9. In semimetals and other hosts with few carriers, 46 gave 0.1 to 3.3 times. That leaves out the cases that we call unresolved and ten whose guests lay in another place, and no larger amount was compared. The functionals share these errors, so their spread is no bound on them.", "lab check": "This method narrowly passed its lab check on crystals. r²SCAN (or PBEsol, for three with moments) was off by a factor of 1.32 on average, where our limit for passing is 1.35, against the measured residual resistivities of 21 crystals with 2 to 26% of vacancies or solutes. It gave 0.6 to 1.3 times the measured value, but 3.5 times for one nitride whose perfect crystal is unstable. It put in the right order all ten pairs that differ only in amount, and whose measured values differ by over 20%. None had interstitials or exchanged atoms, and none was of NiAl, TiN, Ru, Mo, Rh or Ir.", "results": {"r²SCAN": {"the residual resistivity, in µΩ·cm": 9.3, "the same from each cell alone, µΩ·cm": [9.6, 10.1, 8.3], "the same from η of 0.2 to 0.6 eV, µΩ·cm": 9.6, "the same for the perfect crystal, which should give zero, µΩ·cm": 0.0, "states at the Fermi level, per eV and atom": 0.38, "the perfect crystal's states there": 0.41}, "PBEsol": {"the residual resistivity, in µΩ·cm": 8.8, "the same from each cell alone, µΩ·cm": [9.1, 9.6, 7.8], "the same from η of 0.2 to 0.6 eV, µΩ·cm": 9.2, "the same for the perfect crystal, which should give zero, µΩ·cm": 0.1, "states at the Fermi level, per eV and atom": 0.41, "the perfect crystal's states there": 0.43}, "LDA": {"the residual resistivity, in µΩ·cm": 8.8, "the same from each cell alone, µΩ·cm": [9.1, 9.5, 7.8], "the same from η of 0.2 to 0.6 eV, µΩ·cm": 9.1, "the same for the perfect crystal, which should give zero, µΩ·cm": 0.1, "states at the Fermi level, per eV and atom": 0.41, "the perfect crystal's states there": 0.42}}, "the methods' range, as % of their mean": 6, "the resistivity over the number of defects for each 100 of all the sites, µΩ·cm": {"r²SCAN": 0.37, "PBEsol": 0.35, "LDA": 0.35}, "each element's rough share of the states at the Fermi level within the atoms' spheres, in r²SCAN, %": {"Al": 80, "Mg": 20}, "the relaxed cells, in PBEsol": {"density, g/cm³": 2.49, "the perfect crystal's density, g/cm³": 2.76, "swelling over the perfect crystal with as many sites, % by volume (unsure by 0.5 points or more)": 8.4, "the largest principal strain of any cell against the perfect crystal, at equal volumes, % (unsure by up to 2 points)": 0.7, "rms move of the atoms from their sites, Å": 0.07, "shortest and typical distance from an atom of the first element to the nearest of the second, Å": {"Mg–Mg": [2.88, 2.94], "Mg–Al": [2.84, 2.88], "Al–Al": [2.78, 2.84]}}, "the first cell": {"vectors, Å": [[4.178, -10.398, 10.351], [4.108, -8.241, -12.315], [14.409, 6.171, 0.017]], "atoms, Å": [["Mg", 18.53, -8.28, -6.1], ["Mg", 20.65, -8.33, -4.06], ["Mg", 12.38, -8.28, -8.23], ["Mg", 12.41, -10.38, -6.14], ["Mg", 12.43, -14.55, -1.97], ["Mg", 16.49, -10.46, -2.0], ["Mg", 18.57, -8.34, -2.02], ["Mg", 18.59, -10.47, 0.11], ["Mg", 8.21, -6.22, -10.22], ["Mg", 12.36, -6.22, -6.17], ["Mg", 10.35, -10.4, -4.08], ["Mg", 14.48, -6.25, -4.08], ["Mg", 10.36, -12.5, -1.98], ["Mg", 18.58, -4.25, -2.05], ["Mg", 8.26, -6.17, -6.24], ["Mg", 8.25, -8.31, -4.15], ["Mg", 12.35, -4.09, -4.12], ["Mg", 8.17, -10.38, -2.02], ["Mg", 12.31, -6.25, -2.02], ["Mg", 16.49, -2.06, -2.07], ["Mg", 8.22, -12.5, 0.08], ["Mg", 10.4, -10.36, 0.09], ["Mg", 14.46, -6.33, 0.02], ["Mg", 16.54, -4.16, 0.06], ["Mg", 10.33, -12.48, 2.15], ["Mg", 16.53, -6.33, 2.17], ["Mg", 18.57, -6.3, 4.25], ["Mg", 8.24, -2.05, -6.15], ["Mg", 6.13, -6.19, -4.17], ["Mg", 6.09, -8.24, -2.01], ["Mg", 8.34, -6.2, -2.0], ["Mg", 12.4, -2.03, -2.05], ["Mg", 8.25, -8.28, 0.15], ["Mg", 12.34, -4.13, 0.04], ["Mg", 16.46, -0.01, 0.07], ["Mg", 6.21, -12.49, 2.16], ["Mg", 12.39, -6.3, 2.19], ["Mg", 14.44, -4.15, 2.19], ["Mg", 18.57, -4.24, 6.32], ["Mg", 4.06, -4.1, -4.11], ["Mg", 6.2, -4.11, -2.02], ["Mg", 10.28, 0.03, -2.02], ["Mg", 12.37, 2.08, -2.03], ["Mg", 14.38, 0.01, 2.17], ["Mg", 8.29, -8.27, 4.18], ["Mg", 14.43, -2.13, 4.24], ["Mg", 4.09, -4.1, 0.05], ["Mg", 6.19, -2.05, 0.06], ["Mg", 8.22, 0.04, 0.06], ["Mg", 10.37, 0.01, 2.07], ["Mg", 4.16, -8.28, 4.18], ["Mg", 6.25, -8.3, 6.28], ["Al", 18.53, -4.12, -10.22], ["Al", 18.52, -6.14, -8.17], ["Al", 16.51, -12.5, -4.04], ["Al", 18.57, -10.49, -4.05], ["Al", 16.52, -14.5, -1.96], ["Al", 18.59, -12.52, -1.97], ["Al", 20.66, -10.48, -1.96], ["Al", 12.37, -6.1, -10.24], ["Al", 14.41, -4.09, -10.24], ["Al", 16.48, -2.11, -10.25], ["Al", 10.27, -10.37, -8.19], ["Al", 14.47, -6.13, -8.2], ["Al", 16.48, -4.11, -8.2], ["Al", 10.32, -12.47, -6.14], ["Al", 14.51, -8.33, -6.12], ["Al", 16.48, -6.17, -6.18], ["Al", 18.52, -4.15, -6.18], ["Al", 10.31, -14.52, -4.04], ["Al", 12.45, -12.48, -4.06], ["Al", 14.44, -10.41, -4.05], ["Al", 16.49, -8.35, -4.06], ["Al", 18.5, -6.21, -4.13], ["Al", 10.31, -16.62, -1.97], ["Al", 14.46, -12.48, -1.98], ["Al", 16.52, -12.51, 0.11], ["Al", 20.66, -8.44, 0.08], ["Al", 6.13, -8.28, -10.26], ["Al", 10.35, -4.11, -10.26], ["Al", 6.16, -10.32, -8.2], ["Al", 8.21, -8.34, -8.19], ["Al", 10.32, -6.16, -8.25], ["Al", 12.37, -4.1, -8.22], ["Al", 14.41, -2.09, -8.18], ["Al", 16.48, -0.07, -8.2], ["Al", 6.21, -12.36, -6.18], ["Al", 8.23, -10.39, -6.19], ["Al", 10.29, -8.3, -6.21], ["Al", 14.46, -4.1, -6.19], ["Al", 16.46, -2.09, -6.18], ["Al", 8.25, -12.45, -4.11], ["Al", 12.4, -8.33, -4.05], ["Al", 16.49, -4.14, -4.16], ["Al", 8.27, -14.6, -1.97], ["Al", 12.49, -10.4, -1.99], ["Al", 14.46, -8.39, -2.01], ["Al", 16.52, -6.29, -2.03], ["Al", 8.27, -16.64, 0.08], ["Al", 10.29, -14.61, 0.1], ["Al", 12.5, -12.46, 0.12], ["Al", 14.46, -10.41, 0.1], ["Al", 16.5, -8.38, 0.09], ["Al", 18.6, -6.33, 0.07], ["Al", 14.5, -12.44, 2.13], ["Al", 16.52, -10.42, 2.15], ["Al", 18.58, -8.42, 2.15], ["Al", 4.1, -8.28, -8.23], ["Al", 6.1, -6.23, -8.21], ["Al", 8.27, -4.11, -8.26], ["Al", 6.12, -8.33, -6.22], ["Al", 10.32, -4.08, -6.21], ["Al", 12.36, -2.04, -6.18], ["Al", 14.4, -0.03, -6.18], ["Al", 6.17, -10.41, -4.2], ["Al", 10.31, -6.21, -4.13], ["Al", 14.44, -2.03, -4.18], ["Al", 16.44, -0.03, -4.14], ["Al", 6.22, -12.49, -2.02], ["Al", 10.38, -8.33, -2.0], ["Al", 14.51, -4.15, -2.07], ["Al", 12.41, -8.37, 0.08], ["Al", 8.26, -14.62, 2.15], ["Al", 12.46, -10.34, 2.17], ["Al", 14.47, -8.41, 2.18], ["Al", 18.58, -4.16, 2.17], ["Al", 14.49, -10.39, 4.2], ["Al", 16.51, -8.4, 4.23], ["Al", 4.06, -6.24, -6.22], ["Al", 6.14, -4.13, -6.19], ["Al", 4.08, -8.29, -4.21], ["Al", 8.27, -4.09, -4.1], ["Al", 10.28, -2.01, -4.13], ["Al", 12.38, -0.01, -4.16], ["Al", 14.43, 2.04, -4.09], ["Al", 10.24, -4.05, -2.02], ["Al", 14.42, 0.03, -2.08], ["Al", 6.13, -10.36, 0.13], ["Al", 10.32, -6.25, 0.15], ["Al", 14.41, -2.05, 0.07], ["Al", 8.26, -10.36, 2.19], ["Al", 10.37, -8.31, 2.2], ["Al", 16.55, -2.09, 2.13], ["Al", 8.28, -12.43, 4.23], ["Al", 10.36, -10.35, 4.24], ["Al", 12.38, -8.35, 4.25], ["Al", 14.46, -6.31, 4.27], ["Al", 16.48, -4.22, 4.26], ["Al", 14.45, -8.33, 6.23], ["Al", 16.47, -6.29, 6.28], ["Al", 16.43, 1.96, -6.15], ["Al", 6.17, -2.0, -4.09], ["Al", 8.2, 0.05, -4.08], ["Al", 4.06, -6.17, -2.04], ["Al", 8.24, -2.04, -2.08], ["Al", 14.41, 4.12, -1.99], ["Al", 4.18, -8.23, 0.13], ["Al", 6.17, -6.17, 0.14], ["Al", 8.29, -4.15, 0.11], ["Al", 10.25, -2.11, 0.08], ["Al", 12.41, 0.02, 0.05], ["Al", 14.43, 2.13, 0.07], ["Al", 6.19, -8.26, 2.14], ["Al", 8.27, -6.17, 2.15], ["Al", 10.3, -4.18, 2.17], ["Al", 12.32, -2.12, 2.12], ["Al", 6.26, -10.39, 4.2], ["Al", 10.34, -6.24, 4.24], ["Al", 12.35, -4.21, 4.25], ["Al", 16.54, 0.02, 4.19], ["Al", 6.24, -12.44, 6.29], ["Al", 8.31, -10.4, 6.28], ["Al", 10.35, -8.31, 6.27], ["Al", 12.39, -6.28, 6.25], ["Al", 14.43, -4.26, 6.28], ["Al", 16.51, -2.18, 6.3], ["Al", 12.4, -8.28, 8.29], ["Al", 14.44, -6.27, 8.31], ["Al", 16.49, -4.27, 8.35], ["Al", 2.0, -4.09, -2.04], ["Al", 4.08, -1.98, -2.03], ["Al", 6.17, 0.05, -2.06], ["Al", 10.3, 2.17, 0.04], ["Al", 12.36, 4.14, 0.05], ["Al", 4.14, -6.17, 2.15], ["Al", 6.21, -4.15, 2.14], ["Al", 8.27, -2.17, 2.15], ["Al", 12.37, 2.13, 2.09], ["Al", 6.22, -6.16, 4.16], ["Al", 8.28, -4.21, 4.17], ["Al", 10.36, -2.16, 4.18], ["Al", 12.33, 0.0, 4.19], ["Al", 8.31, -6.22, 6.27], ["Al", 10.35, -4.23, 6.24], ["Al", 12.36, -2.19, 6.28], ["Al", 6.24, -10.41, 8.36], ["Al", 8.32, -8.35, 8.31], ["Al", 10.37, -6.28, 8.28], ["Al", 2.03, -2.03, 0.03], ["Al", 4.1, 0.01, 0.01], ["Al", 6.19, 2.06, 0.0], ["Al", 2.07, -4.08, 2.14], ["Al", 4.09, -2.05, 2.12], ["Al", 6.15, -0.01, 2.1], ["Al", 4.15, -4.14, 4.14], ["Al", 4.17, -6.2, 6.2], ["Al", 4.17, -8.35, 8.34], ["Al", 14.41, 6.15, 0.03]]}, "run_times": ["relaxations with the learned potential PET-MAD, and not DFT, 4 runs (208 atoms): 37 to 49 s each on 4 vCPUs (AMD EPYC).", "PBEsol relaxation, in VASP, 4 runs (208 atoms): 243 to 596 s each on 32 vCPUs (AMD EPYC, Intel Xeon).", "r²SCAN single point with optical matrix elements, in VASP, 6 runs (208 atoms): 614 to 1,974 s each on 32 vCPUs (AMD EPYC, Intel Xeon).", "PBEsol single point with optical matrix elements, in VASP, 6 runs (208 atoms): 307 to 588 s each on 32 vCPUs (AMD EPYC, Intel Xeon).", "LDA single point with optical matrix elements, in VASP, 6 runs (208 atoms): 200 to 960 s each on 32 vCPUs (AMD EPYC)."]}